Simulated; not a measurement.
{"formula": "Cs7Au5O2", "space_group": "Immm", "property": "effective masses", "method": {"name": "r²SCAN without spin–orbit coupling or phonons, as the bare bands' conductivity masses, averaged over each edge's carriers at 300 K", "program": "The DFT code and BoltzTraP2 26.3.1", "known_error": "In our tests against HSE06 with spin–orbit coupling, r²SCAN's mean masses were 8% off for the electrons of 12 semiconductors and 13% off for the holes of nine, which were mostly too light."}, "notes": ["A carrier's mass is the harmonic mean over directions.", "The distance to the next band is the least at one k-point, among the states within 0.1 eV of the edge.", "Spin–orbit coupling on its heavy atoms can change the masses markedly.", "Values are capped at 50 mₑ. A heavier mass is only rough, and the interpolation's noise can make it far too light.", "Coordinates of k are in the reciprocal axes of the conventional cell.", "The remaining notes are on the crystal's structure and ground state.", "In an intermetallic compound, boride, carbide or silicide of a transition metal, the gap in r²SCAN can be too wide as well as too narrow.", "With spin–orbit coupling a gap in r²SCAN is usually too narrow, so it needn't be nearer the real one than the gap without."], "structure": {"cell": {"a": 6.03, "b": 9.663, "c": 17.235}, "sites": [["Cs", "2a", 0, 0, 0], ["Cs", "4h", 0, 0.2093, 0.5], ["Cs", "8l", 0, 0.2801, 0.1687], ["Au", "2d", 0.5, 0, 0.5], ["Au", "4i", 0, 0, 0.3133], ["Au", "4j", 0.5, 0, 0.1467], ["O", "4g", 0, 0.2918, 0]], "relaxed_in": "r²SCAN", "starting_structure": "a measured one from the Crystallography Open Database"}, "values": {"electron_mass_mₑ": 0.44, "electron_masses_by_direction_mₑ": {"along b": 0.34, "along a": 0.45, "along c": 0.59}, "electron_density_of_states_mass_mₑ": 0.49, "effective_density_of_conduction_states_at_300_K_per_cm3": 8.7e+18, "conduction_bottom_at": "zone-boundary point k = (0, 0, 1)", "distance_to_the_next_conduction_band_eV": 0.45, "hole_mass_mₑ": 2.5, "hole_masses_by_direction_mₑ": {"along a": 1.0, "along b": 4.4, "along c": "over 50"}, "hole_density_of_states_mass_mₑ": 4.2, "effective_density_of_valence_states_at_300_K_per_cm3": 2.2e+20, "valence_top_at": "zone-boundary point k = (0, 0.5, 0.5)", "distance_to_the_next_valence_band_eV": 0.13}, "ground_state": {"method": "r²SCAN", "program": "dft", "energy_above_hull_meV_per_atom": 0, "magnetic_order": "none"}, "notes_on_the_results": {"notes": ["Holes, whose edge lies at the zone-boundary point k = (0, 0.5, 0.5): 1.01 mₑ along a, 4.40 along b and 2300 along c, with a harmonic mean of 2.47. Their density-of-states mass, with all bands and valleys, is 4.23 mₑ. At the edge's own wavevector, the next band lies 0.22 eV lower. Among the states within 0.1 eV of the edge, that vertical distance falls to about 0.13 eV."]}, "run_times": {"this_property": ["r²SCAN single point with band energies, 2 runs (14 atoms, 24 k-points): 15 s (bands at 1 k-point) and 24 s (bands at 26 k-points) on 4 vCPUs (AMD EPYC).", "r²SCAN single point with band energies, 5 runs (14 atoms, 24 k-points): from 14 s (bands at 77 k-points) to 41 s (bands at 320 k-points) on 16 vCPUs (AMD EPYC), summing to 2.5 min.", "BoltzTraP2, band interpolation and Boltzmann transport (14 atoms, 4 bands, 479 irreducible k-points): 10 s on 4 vCPUs (AMD EPYC).", "Together these used 43 vCPU-minutes."]}}